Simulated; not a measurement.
{"formula": "Ca2La2Pd3", "space_group": "R-3m", "property": "Bader charges", "method": {"name": "r²SCAN, with Bader's analysis of the density", "program": "our DFT code", "known_error": "In our tests on over 100 crystals, our DFT code's and VASP's mean charges of an element differed by 0.01 e in the median, and by about 0.3 e at most, in perchlorates, where our DFT code's match a calculation with all the electrons."}, "notes": ["Sites are numbered by element in the order of the structure's list, and are given only where an element's atoms differ by 0.05 e or more.", "A Bader charge is not an oxidation state: in a salt it's usually smaller, and in an alloy it also counts how the atoms share the space.", "Our own script averages the atoms' charges, and gives any maximum of the density on a bond between two like atoms of a non-metal or metalloid to those atoms.", "Electrons between the atoms, as in an electride, count as an atom's unless the density has a maximum there."], "structure": {"cell": {"a": 5.101, "c": 24.583}, "sites": [["Ca", "6c", 0, 0, 0.1279], ["La", "6c", 0, 0, 0.3784], ["Pd", "3a", 0, 0, 0], ["Pd", "6c", 0, 0, 0.2541]], "relaxed_in": "r²SCAN", "starting_structure": "a calculated one from the Alexandria database"}, "values": {"mean_charges_e": {"Ca": 1.26, "La": 1.32, "Pd": -1.72}, "charges_of_unlike_sites_e": {"Pd1": -1.35, "Pd2": -1.91}, "mean_basin_volumes_Å3": {"Ca": 16.9, "La": 24.1, "Pd": 34.3}}, "ground_state": {"method": "r²SCAN", "program": "our DFT code", "energy_above_hull_meV_per_atom": 63, "magnetic_order": "none"}, "run_times": {"this_property": ["Our DFT code, r²SCAN single point with Bader charges (7 atoms, 500 k-points): 19 s on 4 vCPUs (AMD EPYC)."]}}